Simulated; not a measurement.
{"formula": "Sr5Cr3F19", "space_group": "P1", "property": "effective masses", "method": {"name": "r²SCAN+U without spin–orbit coupling or phonons, as the bare bands' conductivity masses, averaged over each edge's carriers at 300 K", "program": "The DFT code and BoltzTraP2 26.3.1"}, "notes": ["A carrier's mass is the harmonic mean over directions.", "The distance to the next band is the least at one k-point, among the states within 0.1 eV of the edge.", "A density-of-states mass is that of one band with both spins which would hold as many carriers.", "The moments are held in their order, which a real crystal may have lost at 300 K. Another order, even of nearly the same energy, can halve or double a heavy mass.", "Values are capped at 50 mₑ. A heavier mass is only rough, and the interpolation's noise can make it far too light.", "These masses can depend strongly on the U, and with the same U two codes differed by a quarter in one of our tests. Real carriers in such a crystal may hop as small polarons, which are left out.", "Coordinates of k are in the reciprocal axes of the conventional cell.", "The remaining notes are on the crystal's structure and ground state.", "In our tests on five chlorides and bromides, the gap in r²SCAN with a U was up to 1.5 eV too narrow. We have tested no fluoride, whose gap may be several eV too narrow.", "r²SCAN+U can choose the wrong magnetic order, or give one to a crystal that really has none."], "caution": "Some of these results are doubtful; see the notes after them.", "values": {"electron_mass_mₑ": 2.7, "electron_masses_by_direction_mₑ": {"along a": 0.91, "at 7° from the normal to the ac plane": "over 50", "at 7° from the normal to the ab plane": "over 50"}, "electron_density_of_states_mass_mₑ": 4.2, "effective_density_of_conduction_states_at_300_K_per_cm3": 2.1e+20, "conduction_bottom_at": "Γ", "distance_to_the_next_conduction_band_of_its_spin_eV": 1.01, "distance_to_the_conduction_bottom_of_the_other_spin_eV": 1.26, "hole_mass_mₑ": "over 50", "hole_masses_by_direction_mₑ": {"at 4° from a": "over 50", "at 6° from [1−1−1]": "over 50", "at 5° from [01−1]": "over 50"}, "hole_density_of_states_mass_mₑ": 23, "effective_density_of_valence_states_at_300_K_per_cm3": 2.7e+21, "valence_top_at": "zone-boundary point k = (0, 0, 0.5)", "distance_to_the_next_valence_band_of_its_spin_eV": 0.0, "distance_to_the_valence_top_of_the_other_spin_eV": 1.78}, "structure": {"cell": {"a": 7.249, "b": 10.623, "c": 10.745, "alpha": 84.03, "beta": 71.96, "gamma": 70.05}, "sites": [["Sr", "1a", 0, 0, 0], ["Sr", "1a", 0.004, 0.6861, 0.7982], ["Sr", "1a", 0.1717, 0.8457, 0.3097], ["Sr", "1a", 0.3394, 0.1856, 0.6421], ["Sr", "1a", 0.5084, 0.3482, 0.1443], ["Sr", "1a", 0.5276, 1.0331, 0.9359], ["Sr", "1a", 0.5521, 0.7901, 0.6234], ["Sr", "1a", 0.6923, 0.3593, 0.7486], ["Sr", "1a", 0.8104, 0.6884, 0.1912], ["Sr", "1a", 0.9738, 0.248, 0.3018], ["Cr", "1a", 0.0289, 0.5264, 0.4629], ["Cr", "1a", 0.0964, 0.3517, 0.9526], ["Cr", "1a", 0.4135, 0.6865, 0.9899], ["Cr", "1a", 0.5231, 0.5145, 0.4771], ["Cr", "1a", 0.5735, 0.0376, 0.304], ["Cr", "1a", 0.9412, 1.0052, 0.6278], ["F", "1a", -0.0464, 0.0474, 0.4496], ["F", "1a", 0.0154, 0.1578, 0.6448], ["F", "1a", 0.1546, 0.3649, 0.5308], ["F", "1a", 0.1109, 0.0555, 0.1755], ["F", "1a", 0.1706, 0.6936, 0.1323], ["F", "1a", 0.2108, 0.8805, 0.5692], ["F", "1a", 0.1748, 0.169, 0.904], ["F", "1a", 0.1267, 0.4542, 0.2894], ["F", "1a", 0.2542, 0.2874, 0.075], ["F", "1a", 0.2565, 0.587, 0.4473], ["F", "1a", 0.2512, 0.7489, 0.8706], ["F", "1a", 0.3486, 0.8686, 0.0314], ["F", "1a", 0.3059, 0.1625, 0.345], ["F", "1a", 0.3351, 0.3541, 0.8136], ["F", "1a", 0.4022, 0.9723, 0.7668], ["F", "1a", 0.4868, 0.8956, 0.273], ["F", "1a", 0.5451, 0.9955, 0.4845], ["F", "1a", 0.4841, 0.5004, 0.9526], ["F", "1a", 0.4231, 0.5844, 0.6519], ["F", "1a", 0.5486, 0.6378, 0.1226], ["F", "1a", 0.5489, 0.681, 0.4143], ["F", "1a", 0.5392, 0.3424, 0.5488], ["F", "1a", 0.6426, 0.4466, 0.3061], ["F", "1a", 0.6412, 0.7034, 0.8499], ["F", "1a", 0.6079, 0.0863, 0.1256], ["F", "1a", 0.7084, 0.2099, 0.9278], ["F", "1a", 0.6634, 0.1242, 0.7006], ["F", "1a", 0.6648, 0.1853, 0.3095], ["F", "1a", 0.8512, 0.8556, 0.628], ["F", "1a", 0.8046, 0.8314, 0.0025], ["F", "1a", 0.8023, 0.456, 0.4907], ["F", "1a", 0.8496, 0.9129, 0.2416], ["F", "1a", 0.8912, 0.5962, 0.6328], ["F", "1a", 0.9302, 0.9537, 0.8035], ["F", "1a", 0.8723, 0.3251, 0.0892], ["F", "1a", 0.9093, 0.6992, 0.3978], ["F", "1a", 0.954, 0.4026, 0.8245], ["F", "1a", 1.0189, 0.5373, -0.0055]], "relaxed_in": "r²SCAN+U (U = 1 eV on Cr)", "starting_structure": "a calculated one from the Materials Project"}, "ground_state": {"method": "r²SCAN+U", "program": "dft", "energy_above_hull_meV_per_atom": 4, "magnetic_order": "ferromagnetic", "kind_of_order_is_decided_in_this_method": false}, "notes_on_the_results": {"notes": ["The conduction band comes within 0.02 eV of its bottom at the zone-boundary point k = (0, 0, 0.5) too.", "Electrons, whose edge lies at Γ: 0.91 mₑ along a, 57000 at 7° from the normal to the ac plane and over 100000 at 7° from the normal to the ab plane, with a harmonic mean of 2.73. Their band comes within 0.02 eV of that edge at the zone-boundary point k = (0, 0, 0.5), where the gap counts as direct. Their density-of-states mass, that of one band with both spins which would hold as many carriers as all their valleys do, is 4.17 mₑ. At the edge's own wavevector, the next band of its spin lies 1.13 eV higher. Among the states within 0.1 eV of the edge, that vertical distance falls to about 1.01 eV. The other spin's edge lies about 1.26 eV higher.", "Holes, whose edge lies at the zone-boundary point k = (0, 0, 0.5): 310 mₑ at 4° from a, 730 at 6° from [1−1−1] and 930 at 5° from [01−1], with a harmonic mean of 520. Their density-of-states mass, that of one band with both spins which would hold as many carriers as all their valleys do, is 22.5 mₑ. At the edge's own wavevector, the next band of its spin lies 0.03 eV lower. Among the states within 0.1 eV of the edge, that vertical distance falls to zero. The other spin's edge lies about 1.78 eV lower.", "The remaining notes are on the crystal's structure and ground state.", "The crystal's relaxation moved far from the starting structure.", "The magnetic order is undecided, since the lowest states are too close to rank with confidence."], "on_the_method": {"known_error": "We have no test on magnets or on bands as narrow as its holes', whose masses depend strongly on the functional and the U, and whose real carriers often hop as small polarons."}}, "run_times": {"this_property": ["r²SCAN+U single point with band energies, 10 runs (54 atoms, 60 k-points, spin-polarised): from 2.2 min (bands at 2 k-points) to 9.0 min (bands at 160 k-points) on 16 vCPUs (AMD EPYC), summing to 64 min.", "BoltzTraP2, band interpolation and Boltzmann transport (54 atoms, 16 bands, 569 irreducible k-points): 9 s on 4 vCPUs (AMD EPYC).", "Together these used 17 vCPU-hours."]}}